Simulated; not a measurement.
{"defect": "S in place of O", "place": "0.7 Å into the amorphous HfO₂ from interface 1, monolayer WS₂ under amorphous HfO₂", "stack": "amorphous HfO₂ on monolayer WS₂", "series": ["S on the O site of amorphous HfO₂ in a stack of amorphous HfO₂ on monolayer WS₂, by its depth at interface 1, monolayer WS₂ under amorphous HfO₂"], "model": "The clean cell has 198 atoms and is 12.7 × 11.0 Å in the plane. It repeats 6 Å of monolayer WS₂ and 13 Å of amorphous HfO₂, with no vacuum. The periodic stack alternates unstrained monolayer WS₂ with amorphous HfO₂, whose outermost O atoms are 11 Å apart, across van der Waals gaps. One S atom has a weak bond of 2.9 Å to an exposed Hf. The oxide's faces have 2.9 hydroxyl groups per nm². The oxide was melted and quenched alone, between flat walls, on the learned potential NEP89, and then annealed on the learned potential PET-MAD, while a restraint kept the film from polarising along the normal. This one was chosen from 8 that r²SCAN+rVV10 relaxed, by their energies, gaps, built-in fields and odd coordinations. It was made with Mo, of which W then replaced all. r²SCAN+rVV10 aged it by keeping whichever of 294 local disturbances lowered it without ordering the glass further, and relaxed its atoms and its period. It is one model of many possible local structures.", "method": "Plane-wave PAW DFT in our DFT code, with waves that fade out about a cutoff of 510 eV and end at 561, the one k-point (¼, ¼, ¼) and 0.01 eV of Gaussian smearing. The meta-GGA r²SCAN and the screened hybrid HSE06 each relaxed all the atoms, at a fixed lattice. In this stack r²SCAN has rVV10 and HSE06 has D3(BJ), and the others have no dispersion. In the model that corrects for periodic images, the sheet has its bulk crystal's permittivities over one layer's spacing, and a further 0.6 Å of vacuum, with smoothed edges, parts it from the insulator on each side. That width was fitted to the far atoms' potentials in 58 charged states of such stacks with glasses, and in five with h-BN. The learned potential PET-MAD, which knows no charge, relaxed 42 starts near this site and proposed 12 forms. Rough neutral single points, and then the relaxed states' orbitals, suggested which charges could be stable with the Fermi level between about -1.3 and 3.7 eV on HSE06's scale below. No charge past ±4 was tried, nor past ±2 in a cell that differs from the clean one only by an O atom or an added H. This case is an exception, as its search went on to +6. r²SCAN relaxed the likeliest forms, and some that were built by rule, with the charge +6, +4, +3, +2, +1 or 0. In each charge that it held, it also relaxed any new form among the lowest two that another learned potential found from those forms and 32 or more distortions. That search had two rounds, whose starts and forms are counted together, repeats included. The second had more and other distortions, and handed up to twice as many forms to r²SCAN. There were also starts with the guest bonded to nearby O atoms, as nitrite, sulfite or selenite, and with any H of its own as a proton beside it. In the end each charge's Gaussian was moved across the layers from the defect's centre, by its fitted dipole over that charge and by 4 Å at most. The dipole was fitted again there, and that correction is the one used unless it gave a lower energy. The forms were then ranked again. HSE06 relaxed the lowest of them and further starts, with the charge +6, +2, +1 or 0. Each charge's lowest state was then solved again, in every functional, with a free spin and a search for lower electronic states. A charge counts only if it stays at the defect. Its periodic images are removed by this study's own solution of Komsa and Pasquarello's model, with a Gaussian charge and a fitted dipole between layers of calculated permittivity, lined up at the far atoms. As a check, HSE06 relaxed each state again in a cell of twice the area, without that search. A layer's band edges are calculated apart, in the same functional on a k-mesh, and lined up by the potential at its inner atoms. They are the bulk material's, and lack a thin layer's confinement, though a monolayer's are those of the lone sheet. A crystal's have r²SCAN's shift from spin–orbit coupling, which nothing else has, and a glass's lie in the tails of its bands. No energy has vibrations or temperature.", "known_errors": "Against 10 measured levels of dangling bonds at Si and SiC under SiO₂, HSE06 was 0.58 eV off on average (28% of the gap). That failed our check, as it did no better between like cases than predicting no change. On Si its +1/0 levels were on average 0.31 eV too low (28%), and its 0/−1 levels 0.13 eV too high (12%). On SiC those of a C adatom over a second-layer C, which may not be the measured centre, were 2.01 eV too high (62%). Against 46 measured levels of main-group defects in bulk crystals, placed in the middle of such stacks' channels, HSE06 gave a value for 43, and was 0.13 eV off on average (7% of the gap). That missed our marks, but beat predicting no change between like cases. Against 24 measured levels of transition metals placed likewise, HSE06 was 0.18 eV off on average (13% of the gap). That passed our check. Against 9 measured levels in insulators, which are less surely assigned, HSE06 gave a value for 7, and was 0.54 eV off on average (8% of the insulator's calculated gap), mostly too low. That missed our marks, but beat predicting no change between like cases. Against 36 measured valence offsets at insulators, HSE06 was 0.73 eV off on average (36% of their size), mostly too low. That missed our marks, but beat predicting no change between like cases. HSE06's isotropic hyperfine couplings were a median of 22% from 9 measured ones. That missed our marks, but beat predicting no change between like cases. A 4×4 k-mesh moved r²SCAN's formation energies of seven defects by up to 0.03 eV (about 1%) in a stack on Si that is 12 Å wide, and a Si vacancy's by 0.18 eV (about 5%) in one of 11 Å. The search for forms had one round unless the method says two, and it can miss a lower one, above all in a glass. After one round, a harder search put some charge over 0.1 eV lower in r²SCAN in 18 of 70 random defects, by 0.55 eV on average (19% of those formation energies) and up to 1.3. After two, a third round did so in 8 of 50 others, by 0.47 eV on average (23% of those formation energies) and up to 1.0. A state with fewer than two unpaired electrons had our DFT code's light search for lower electronic states, and its standard one lowered none of 180 such states. In 139 defects, VASP's r²SCAN levels on the same structures differed by 0.02 eV on average (0.8% of the first layer's HSE06 gap).", "notes": ["In r²SCAN charge +6 lies 0.21 eV lower, by its relaxation alone, once the defect has moved to a site nearby, which isn't counted here.", "In HSE06 these atoms have left their sites in the clean stack, by up to 2.3 Å: in charge +6, S199 and O95. The energies and levels of such a charge include that rearrangement.", "A cell of twice the area moves HSE06's energy of charge +6 by +0.55 eV, so the values aren't converged to better than that.", "In HSE06's charge +2 the atoms that have moved or rebonded reach nearly or right across the cell, so that form may need its own periodic images. ", "The defect may have further levels in its own layer's wider gap, since a charge whose orbital lies in the bands of monolayer WS₂ can't be kept on it here."], "conventions": "Edges, levels and orbitals count from each functional's own valence edge of monolayer WS₂, where that layer comes nearest to the defect. A formation energy has the Fermi level there, and exchanges atoms with orthorhombic S₈ and O₂ molecules. A solid element has its r²SCAN structure, a dense k-mesh, and no spin unless it's Cr, Mn, Fe, Co or Ni. Atoms keep their numbers in the clean stack. The near atoms' places count from the defect's centre, with z across the layers. Each is at its periodic image nearest that, so a bond may cross the cell's edge. An IAO charge is an atom's charge in our DFT code's intrinsic atomic orbitals. A distortion leaves out any shift of the whole sheet against the film.", "the_site_in_the_clean_stack_in_HSE06": {"atoms": [{"atom": "O160", "bonds_angstrom": ["Hf 1.962", "Hf 2.000"], "bond_angles_degrees": [103.3], "iao_charge": -0.78}]}, "band_edges_eV": {"HSE06": {"monolayer WS₂": {"valence": 0.0, "conduction": 2.07}, "amorphous HfO₂": {"valence": -1.26, "conduction": 4.29}}, "HISS": {"monolayer WS₂": {"valence": 0.0, "conduction": 2.15}, "amorphous HfO₂": {"valence": -1.72, "conduction": 4.64}}, "TASK": {"monolayer WS₂": {"valence": 0.0, "conduction": 1.78}, "amorphous HfO₂": {"valence": -0.72, "conduction": 4.59}}, "r²SCAN": {"monolayer WS₂": {"valence": 0.0, "conduction": 1.71}, "amorphous HfO₂": {"valence": -0.79, "conduction": 3.63}}}, "lowest held charges as the Fermi level rises through the gap of monolayer WS₂": {"HSE06": ["+6", "+2", "0"], "HISS": ["+6", "+2", "0"], "TASK": ["+2", "0"], "r²SCAN": ["+2", "0"]}, "charge_transition_levels": [{"charges": "+6/+2", "eV": {"HSE06": 0.25, "HISS": 0.32, "TASK": -0.01, "r²SCAN": -0.12}, "against monolayer WS₂": {"in the gap": ["HSE06", "HISS"], "under the valence edge": ["TASK", "r²SCAN"]}, "in_HSE06": {"both_charges_can_be_the_lowest": true, "mass_weighted_distortion_angstrom_root_u": 26.8, "note": "The two charges differ in their bonds, so the distortion and any relaxation energy include that rebonding, which may have a barrier.", "from the edges of monolayer WS₂, eV": {"over_valence": 0.25, "under_conduction": 1.82}, "from the edges of amorphous HfO₂, eV": {"over_valence": 1.52, "under_conduction": 4.04}}}, {"charges": "+2/+1", "eV": {"HSE06": 1.18, "HISS": 1.25, "TASK": 1.18, "r²SCAN": 0.79}, "against monolayer WS₂": {"in the gap": ["HSE06", "HISS", "TASK", "r²SCAN"]}, "in_HSE06": {"both_charges_can_be_the_lowest": false, "mass_weighted_distortion_angstrom_root_u": 20.4, "note": "The two charges differ in their bonds, so the distortion and any relaxation energy include that rebonding, which may have a barrier.", "from the edges of monolayer WS₂, eV": {"over_valence": 1.18, "under_conduction": 0.89}, "from the edges of amorphous HfO₂, eV": {"over_valence": 2.44, "under_conduction": 3.11}}}, {"charges": "+2/0", "eV": {"HSE06": 0.75, "HISS": 0.81, "TASK": 0.78, "r²SCAN": 0.49}, "against monolayer WS₂": {"in the gap": ["HSE06", "HISS", "TASK", "r²SCAN"]}, "in_HSE06": {"both_charges_can_be_the_lowest": true, "mass_weighted_distortion_angstrom_root_u": 20.4, "note": "The two charges differ in their bonds, so the distortion and any relaxation energy include that rebonding, which may have a barrier.", "from the edges of monolayer WS₂, eV": {"over_valence": 0.75, "under_conduction": 1.31}, "from the edges of amorphous HfO₂, eV": {"over_valence": 2.02, "under_conduction": 3.54}}}, {"charges": "+1/0", "eV": {"HSE06": 0.33, "HISS": 0.37, "TASK": 0.38, "r²SCAN": 0.2}, "against monolayer WS₂": {"in the gap": ["HSE06", "HISS", "TASK", "r²SCAN"]}, "in_HSE06": {"both_charges_can_be_the_lowest": false, "from the edges of monolayer WS₂, eV": {"over_valence": 0.33, "under_conduction": 1.74}, "from the edges of amorphous HfO₂, eV": {"over_valence": 1.59, "under_conduction": 3.96}, "at the fixed atoms of charge +1": {"vertical_level_eV": 1.0, "relaxation_energy_eV": 0.67}, "at the fixed atoms of charge 0": {"vertical_level_eV": -0.09, "relaxation_energy_eV": 0.42}, "eV in a cell of twice the area": 0.31}}], "U = E(q+1) + E(q−1) − 2E(q), in eV, by q": {"+1": {"HSE06": -0.85, "HISS": -0.88, "TASK": -0.8, "r²SCAN": -0.59}}, "charge_states": [{"charge": "+6", "formation_energy_eV": {"HSE06": -0.12, "HISS": -0.13, "r²SCAN": 2.27}, "in_HSE06": {"net_spin_moment_mu_B": 0, "atoms": [{"atom": "S199", "bonds_angstrom": {"O139": 1.544, "O95": 1.577, "O128": 1.581}, "bond_angles_degrees": [99.0, 103.0, 104.8], "iao_charge": 1.62}, {"atom": "Hf52", "bonds_angstrom": {"O186": 2.013, "O174": 2.031, "O108": 2.048, "O159": 2.065, "O168": 2.098, "O107": 2.65}, "iao_charge": 1.6, "iao_charge_in_the_clean_stack": 1.61}, {"atom": "O95", "bonds_angstrom": {"S199": 1.577, "Hf77": 2.351, "Hf69": 2.393}, "bond_angles_degrees": [101.5, 120.6, 135.8], "iao_charge": -0.83, "iao_charge_in_the_clean_stack": -0.81}, {"atom": "Hf53", "bonds_angstrom": {"O110": 1.949, "O183": 1.973, "O124": 2.091, "O120": 2.197, "O157": 2.244}, "iao_charge": 1.65, "iao_charge_in_the_clean_stack": 1.6}, {"atom": "O155", "bonds_angstrom": {"H191": 0.97, "Hf59": 2.327, "Hf70": 2.358}, "bond_angles_degrees": [108.7, 109.5, 118.3], "iao_charge": -0.86, "iao_charge_in_the_clean_stack": -0.85}, {"atom": "Hf54", "bonds_angstrom": {"O188": 1.93, "O102": 1.966, "O134": 2.065, "O169": 2.072, "O112": 2.139}, "iao_charge": 1.57, "iao_charge_in_the_clean_stack": 1.54}, {"atom": "O172", "bonds_angstrom": {"Hf60": 2.04, "Hf56": 2.058, "Hf93": 2.113}, "bond_angles_degrees": [105.5, 108.4, 126.7], "iao_charge": -0.75, "iao_charge_in_the_clean_stack": -0.76}, {"atom": "Hf59", "bonds_angstrom": {"O167": 2.057, "O120": 2.065, "O113": 2.099, "O180": 2.115, "O99": 2.134, "O155": 2.327}, "iao_charge": 1.6, "iao_charge_in_the_clean_stack": 1.55}], "new_bonds_angstrom": {"Hf52–O107": 2.65, "Hf69–O95": 2.39, "Hf75–O99": 2.19, "Hf75–O126": 2.16, "Hf75–O132": 1.96, "Hf77–O143": 2.2, "O95–S199": 1.58, "O128–S199": 1.58, "O139–S199": 1.54}, "broken_bonds_angstrom": {"Hf52–O95": 4.7, "Hf53–O155": 2.87, "Hf54–O172": 2.87, "Hf59–O132": 3.06, "Hf60–O126": 3.3, "Hf67–O143": 3.37, "Hf75–O95": 3.04, "Hf75–O139": 3.19, "Hf92–O174": 3.13}, "largest_move_of_a_host_atom_angstrom": {"within 5 Å": 2.24, "beyond": 0.61}, "included_correction_for_periodic_images_eV": 1.57, "near_atoms_angstrom": {"O95": [-0.36, 0.34, 0.62], "S199": [-1.51, 0.91, -0.3], "Hf69": [0.19, -1.79, 1.55], "O139": [-1.49, 2.38, 0.17], "Hf77": [0.51, 2.32, 1.55], "O128": [-2.82, 0.3, 0.34], "O124": [2.19, -1.19, 1.49], "S2": [-1.36, -0.94, -2.39], "O183": [2.25, 1.52, 1.14], "S10": [0.21, 1.83, -2.37], "S7": [1.78, -0.91, -2.32], "O166": [-1.51, -0.93, 2.63], "O190": [-0.97, -3.42, 1.13], "Hf75": [-2.77, 0.59, 2.47], "O178": [1.41, -3.48, 1.01], "Hf53": [3.64, 0.29, 1.8], "O129": [0.41, -2.29, 3.45], "W9": [-1.37, 0.91, -3.93], "O168": [1.0, 2.75, 3.48], "Hf70": [-4.73, -1.0, 0.42], "O110": [3.26, 0.17, 3.7], "O99": [-4.06, 2.23, 1.83], "Hf52": [0.27, 1.63, 5.1], "O108": [-0.83, -0.07, 5.35], "O157": [4.64, -1.66, 2.27], "O120": [4.62, 2.07, 2.63], "O174": [-1.35, 2.83, 5.34], "H191": [6.21, 1.19, 0.08], "O159": [2.25, 1.66, 5.7], "O155": [6.34, 0.66, 0.88], "Hf93": [4.42, -1.35, 4.51], "Hf56": [-5.01, -0.69, 4.54], "Hf59": [-6.0, 2.06, 2.71], "O186": [0.09, 1.61, 7.1], "O180": [6.07, 0.53, 4.03], "O107": [0.93, 3.97, 6.16], "O113": [-5.23, 2.95, 4.44], "Hf60": [6.22, -3.36, 2.5], "O172": [6.32, -2.2, 4.17], "O167": [6.33, 4.07, 2.46], "O102": [4.4, -2.53, 6.2], "O169": [5.7, -4.76, 4.05], "Hf54": [5.42, -4.21, 6.02], "O188": [-5.57, -3.54, 6.67], "O112": [-6.18, 4.94, 6.15], "O134": [4.39, -5.11, 7.57]}}, "change of HSE06's formation energy in a cell of twice the area, eV": 0.55}, {"charge": "+2", "formation_energy_eV": {"HSE06": 0.89, "HISS": 1.14, "r²SCAN": 1.81}, "in_HSE06": {"net_spin_moment_mu_B": 0, "atoms": [{"atom": "S199", "bonds_angstrom": {"O95": 1.808, "S2": 2.508, "Hf69": 2.529}, "bond_angles_degrees": [59.6, 117.2, 176.6], "iao_charge": -0.04}, {"atom": "Hf52", "bonds_angstrom": {"O186": 2.043, "O174": 2.067, "O108": 2.072, "O143": 2.112, "O168": 2.116, "O159": 2.204}, "iao_charge": 1.58, "iao_charge_in_the_clean_stack": 1.61}, {"atom": "O95", "bonds_angstrom": {"S199": 1.808, "Hf77": 2.209, "Hf69": 2.243, "Hf75": 2.336}, "bond_angles_degrees": [76.4, 80.5, 96.5, 103.4, 110.2, 143.7], "iao_charge": -0.73, "iao_charge_in_the_clean_stack": -0.81}, {"atom": "Hf73", "bonds_angstrom": {"O105": 1.991, "O178": 2.008, "O157": 2.03, "O170": 2.045, "O124": 2.105, "O137": 2.693}, "iao_charge": 1.54, "iao_charge_in_the_clean_stack": 1.51}, {"atom": "O141", "bonds_angstrom": {"Hf58": 2.069, "Hf79": 2.11, "Hf63": 2.159}, "bond_angles_degrees": [103.5, 103.7, 151.8], "iao_charge": -0.79, "iao_charge_in_the_clean_stack": -0.82}, {"atom": "Hf74", "bonds_angstrom": {"O99": 1.934, "O139": 1.974, "O144": 2.045, "O162": 2.079, "O98": 2.114}, "iao_charge": 1.56, "iao_charge_in_the_clean_stack": 1.53}, {"atom": "O143", "bonds_angstrom": {"Hf75": 2.077, "Hf67": 2.086, "Hf52": 2.112}, "bond_angles_degrees": [101.9, 114.1, 142.7], "iao_charge": -0.78, "iao_charge_in_the_clean_stack": -0.79}, {"atom": "Hf79", "bonds_angstrom": {"O121": 1.939, "O167": 2.069, "O170": 2.11, "O141": 2.11, "O100": 2.165, "O120": 2.357}, "iao_charge": 1.61, "iao_charge_in_the_clean_stack": 1.58}], "new_bonds_angstrom": {"S2–S199": 2.51, "Hf52–O143": 2.11, "Hf69–O95": 2.24, "Hf69–S199": 2.53, "Hf73–O137": 2.69, "Hf75–O132": 2.33, "Hf89–O166": 2.5, "Hf93–O130": 2.33, "O95–S199": 1.81}, "broken_bonds_angstrom": {"Hf52–O95": 3.4, "Hf73–O141": 3.31, "Hf74–O143": 3.65, "Hf79–O169": 2.84}, "largest_move_of_a_host_atom_angstrom": {"within 5 Å": 1.18, "beyond": 0.73}, "included_correction_for_periodic_images_eV": 0.23, "near_atoms_angstrom": {"S199": [-0.64, -0.11, 0.02], "O95": [-0.15, 0.23, 1.72], "Hf69": [0.37, -1.93, 1.45], "Hf77": [0.55, 2.3, 1.38], "S2": [-1.24, -0.71, -2.35], "O124": [2.35, -1.25, 1.17], "O183": [2.34, 1.55, 0.99], "S7": [1.94, -0.7, -2.28], "S10": [0.36, 2.07, -2.29], "O139": [-1.62, 2.34, 1.26], "Hf75": [-2.47, 0.48, 1.93], "O166": [-2.13, -1.46, 2.41], "O190": [-0.86, -3.54, 1.05], "O128": [-3.9, 0.12, 0.63], "O129": [0.29, -2.16, 3.4], "O178": [1.58, -3.66, 1.17], "W9": [-1.22, 1.14, -3.85], "O143": [-1.78, 1.15, 3.77], "O168": [0.74, 2.71, 3.32], "Hf73": [3.4, -3.0, 1.68], "Hf74": [-2.94, 3.79, 1.53], "Hf52": [-0.02, 1.5, 4.88], "O99": [-4.43, 2.56, 1.56], "O157": [4.61, -1.55, 2.44], "O105": [2.93, -3.0, 3.61], "Hf63": [0.41, -5.25, 1.76], "O121": [4.03, 3.79, 0.55], "O108": [-0.72, -0.34, 5.53], "O120": [4.57, 2.07, 2.72], "O98": [-1.62, 5.3, 2.2], "O141": [2.27, 5.01, 2.58], "O159": [2.06, 1.88, 5.51], "O174": [-1.29, 3.09, 5.2], "O144": [-3.21, 3.96, 3.54], "Hf67": [-3.21, 2.17, 4.89], "O162": [-3.29, -5.49, 0.39], "Hf58": [1.74, 4.32, 4.46], "O137": [5.84, -2.74, 0.56], "Hf79": [4.27, 4.39, 2.38], "O170": [4.67, -4.6, 1.84], "O100": [3.66, 3.76, 4.36], "O186": [-0.07, 1.66, 6.92], "O167": [6.28, 3.95, 2.66]}}, "higher_forms_without_the_electronic_search": {"r²SCAN": [{"eV_higher": 1.02, "net_spin_moment_mu_B": 0, "new_bonds_angstrom": {"Hf69–O95": 2.19, "Hf73–O137": 2.43, "Hf75–O99": 2.38, "Hf75–O132": 2.23, "Hf77–S199": 2.56, "Hf83–O143": 2.74, "Hf89–O166": 2.32, "Hf93–O130": 2.29, "O95–S199": 1.69}, "broken_bonds_angstrom": {"Hf52–O95": 4.68, "Hf69–O166": 3.28, "Hf73–O141": 3.39, "Hf74–O143": 3.74, "Hf77–O95": 3.51}}, {"eV_higher": 1.29, "net_spin_moment_mu_B": 0, "new_bonds_angstrom": {"Hf69–S199": 2.46, "Hf73–O137": 2.43, "Hf75–O99": 2.29, "Hf75–O132": 2.21, "Hf75–S199": 2.56, "Hf89–O166": 2.5, "Hf93–O130": 2.3, "O95–S199": 1.61}, "broken_bonds_angstrom": {"S30–Hf70": 3.31, "Hf52–O95": 5.11, "Hf69–O166": 3.01, "Hf73–O141": 3.44, "Hf74–O143": 3.69, "Hf75–O95": 3.6}}]}}, {"charge": "+1", "formation_energy_eV": {"HSE06": 2.07, "HISS": 2.39, "r²SCAN": 2.59}, "in_HSE06": {"net_spin_moment_mu_B": 1, "atoms": [{"atom": "S199", "bonds_angstrom": {"S2": 2.513, "Hf69": 2.528, "Hf75": 2.619, "Hf77": 3.007}, "bond_angles_degrees": [69.0, 80.8, 102.8, 111.8, 118.5, 138.5], "iao_charge": -0.36}], "new_bonds_angstrom": {"S2–S199": 2.51, "Hf69–S199": 2.53, "Hf75–S199": 2.62, "Hf77–S199": 3.01}, "largest_move_of_a_host_atom_angstrom": {"within 5 Å": 0.5, "beyond": 0.5}, "hirshfeld_spins": {"S199": 0.46, "S2": 0.16, "W1": 0.1}, "hyperfine_couplings_MHz": [{"atom": "S2", "isotope": "S-33", "isotropic": 233.4, "principal_values": [217.6, 222.3, 260.3]}, {"atom": "S199", "isotope": "S-33", "isotropic": 59.0, "principal_values": [5.3, 6.0, 165.8]}, {"atom": "W1", "isotope": "W-183", "isotropic": 49.4, "principal_values": [40.4, 47.8, 59.9]}, {"atom": "O95", "isotope": "O-17", "isotropic": -24.1, "principal_values": [-41.0, -15.7, -15.6]}], "localised_orbitals": [{"eV": 0.93, "spin": "down", "filling": 0.0, "share_on_the_near_atoms": 0.71, "largest_shares": {"S199": 0.4, "S2": 0.14, "W1": 0.08}}], "included_correction_for_periodic_images_eV": 0.04, "near_atoms_angstrom": {"S199": [-0.13, -0.15, -0.12], "Hf69": [0.26, -2.0, 1.56], "Hf75": [-1.92, 0.53, 1.67], "S2": [-1.2, -0.73, -2.32], "O95": [0.08, 0.74, 2.66], "Hf77": [0.73, 2.31, 1.39], "O139": [-1.33, 2.39, 0.85], "O183": [2.48, 1.45, 0.96], "O124": [2.3, -1.36, 1.45], "S10": [0.39, 2.05, -2.29], "S7": [1.99, -0.73, -2.3], "O166": [-1.71, -1.31, 2.4], "O128": [-3.48, 0.15, 0.57], "O190": [-0.94, -3.64, 1.12], "O178": [1.44, -3.64, 1.05], "W9": [-1.19, 1.12, -3.84], "O129": [0.33, -2.29, 3.51]}}, "change of HSE06's formation energy in a cell of twice the area, eV": 0.04, "higher_forms_without_the_electronic_search": {"r²SCAN": [{"eV_higher": 0.08, "net_spin_moment_mu_B": 1, "new_bonds_angstrom": {"Hf58–O159": 2.56, "Hf69–S199": 2.54, "Hf75–S199": 2.63, "Hf77–S199": 2.88}, "broken_bonds_angstrom": {"Hf74–O143": 3.16}}, {"eV_higher": 0.65, "net_spin_moment_mu_B": 1, "new_bonds_angstrom": {"Hf69–S199": 2.52, "Hf75–O99": 2.43, "Hf75–O132": 2.21, "Hf77–S199": 2.7}, "broken_bonds_angstrom": {"Hf75–O95": 3.08}}]}}, {"charge": "0", "formation_energy_eV": {"HSE06": 2.4, "HISS": 2.76, "r²SCAN": 2.79}, "in_HSE06": {"net_spin_moment_mu_B": 0, "atoms": [{"atom": "S199", "bonds_angstrom": {"Hf69": 2.472, "Hf75": 2.512, "Hf77": 2.792}, "bond_angles_degrees": [72.6, 83.5, 105.6], "iao_charge": -0.58}], "new_bonds_angstrom": {"Hf69–S199": 2.47, "Hf75–S199": 2.51, "Hf77–S199": 2.79}, "largest_move_of_a_host_atom_angstrom": {"within 5 Å": 0.23, "beyond": 0.21}, "included_correction_for_periodic_images_eV": 0.0, "near_atoms_angstrom": {"S199": [0.0, 0.0, 0.0], "Hf69": [0.37, -1.91, 1.53], "Hf75": [-1.83, 0.57, 1.62], "Hf77": [0.82, 2.27, 1.41], "O139": [-1.26, 2.46, 0.85], "O95": [0.15, 0.82, 2.79], "S2": [-1.54, -0.89, -2.33], "S7": [1.66, -0.88, -2.34], "S10": [0.07, 1.9, -2.33], "O124": [2.44, -1.32, 1.46], "O166": [-1.62, -1.25, 2.4], "O183": [2.63, 1.52, 1.02], "O128": [-3.43, 0.21, 0.57], "O190": [-0.83, -3.58, 1.11], "O178": [1.55, -3.59, 1.03], "O129": [0.44, -2.2, 3.51], "W9": [-1.52, 0.95, -3.86]}}, "change of HSE06's formation energy in a cell of twice the area, eV": 0.02}], "to_add_to_HSE06's_formation_energies_eV": {"with S from monolayer WS₂ that is in equilibrium with the element W": 1.36, "with O from amorphous HfO₂ that is in equilibrium with the element Hf": -5.25}, "charges_tried_and_not_held": {"r²SCAN": {"+4": "a hole lay in the stack's own filled states, wholly or in part", "+3": "a hole lay in the stack's own filled states, wholly or in part"}}, "agreement_of_the_functionals": {"formation_energies_of_one_sign": "3 of 4"}, "run_times": ["r²SCAN relaxation in our DFT code (198 atoms): 143 s on 16 vCPUs (AMD EPYC).", "search of the defect's forms with the learned potential PET-MAD, 2 runs (198 atoms): 234 to 254 s each on 16 vCPUs (AMD EPYC, Intel Xeon).", "r²SCAN single point with a search for lower states in our DFT code (198 atoms): 217 s on 16 vCPUs (AMD EPYC).", "r²SCAN rough single points on the proposed forms in our DFT code, 4 runs (198 atoms): 86 to 232 s each on 16 vCPUs (AMD EPYC 9755, Intel Xeon 6975P-C).", "r²SCAN relaxation in our DFT code, 30 runs (198 atoms): 14 to 56 s each on one H100.", "relaxations with a learned potential, and not DFT, 6 runs (198 atoms): 7 to 21 s each on one shared H100.", "r²SCAN single point with a search for lower states in our DFT code, 4 runs (198 atoms): 16 to 18 s each on one H100.", "HSE06 relaxation in our DFT code (198 atoms): 1,190 s on 16 vCPUs (AMD EPYC).", "HSE06 single point with a search for lower states in our DFT code (198 atoms): 57 s on one H200.", "HSE06 relaxation in our DFT code, 8 runs (198 to 396 atoms): 22 to 152 s each on one H100.", "HSE06 single point with a search for lower states in our DFT code, 6 runs (198 atoms): 52 to 63 s each on one H100.", "HISS single point with a search for lower states in our DFT code, 5 runs (198 atoms): 68 to 91 s each on one H100.", "TASK single point with a search for lower states in our DFT code, 4 runs (198 atoms): 17 to 41 s each on one H100.", "TASK single point with a search for lower states in our DFT code (198 atoms): 602 s on 16 vCPUs (AMD EPYC).", "HSE06 relaxation in our DFT code (396 atoms): 54 s on one H200."]}